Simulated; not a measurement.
{"formula": "NdPd2Ge", "space_group": "Pnma", "property": "Bader charges", "method": {"name": "r²SCAN, with Bader's analysis of the density", "program": "our DFT code", "known_error": "In our tests on ten compounds of lanthanides with 4f in the core, our DFT code's charge on the lanthanide was 0.03 to 0.08 e higher than VASP's, and no other element's differed by more."}, "notes": ["A Bader charge is not an oxidation state: in a salt it's usually smaller, and in an alloy it also counts how the atoms share the space.", "Our own script averages the atoms' charges, and gives any maximum of the density on a bond between two like atoms of a non-metal or metalloid to those atoms.", "Electrons between the atoms, as in an electride, count as an atom's unless the density has a maximum there.", "The remaining notes are on the crystal's structure and ground state.", "Nd is calculated as trivalent, with its 4f electrons held in the core, so their moment and levels are left out. Its PAW file is pslibrary's, regenerated with an added f projector that was set by agreement with VASP."], "structure": {"cell": {"a": 7.629, "b": 7.024, "c": 5.727}, "sites": [["Nd", "4c", 0.0327, 0.25, 0.1496], ["Pd", "8d", 0.177, 0.0523, 0.5889], ["Ge", "4c", 0.3771, 0.25, 0.8489]], "relaxed_in": "r²SCAN", "starting_structure": "a calculated one from the Materials Project"}, "values": {"mean_charges_e": {"Nd": 1.6, "Pd": -0.71, "Ge": -0.18}, "mean_basin_volumes_Å3": {"Nd": 19.2, "Pd": 20.2, "Ge": 17.0}}, "ground_state": {"method": "r²SCAN", "program": "our DFT code", "energy_above_hull_meV_per_atom": 0, "magnetic_order_without_4f_moments": "none"}, "run_times": {"this_property": ["Our DFT code, r²SCAN single point with Bader charges (16 atoms, 300 k-points): 29 s on 16 vCPUs (AMD EPYC)."]}}